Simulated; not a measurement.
{"formula": "Sc2Al", "space_group": "P6_3/mmc", "property": "magnetic order and moments", "units": {"net spin moment": "μB per formula unit", "spin moment of Sc": "μB"}, "notes": ["An atom's calculated moment is the spin within a sphere whose radius is about 0.4 of its shortest bond. That isn't what is measured: in an ionic crystal it leaves out part of the ion's spin, a tenth in one test. So no difference from a measured moment is worked out.", "A ground state's magnetic order is among collinear orders.", "A ground state's net spin moment is of the spins alone.", "A ground state's spin moment of Sc is of the spin within an atomic sphere.", "A hybrid's magnetic order is among a few collinear orders from r²SCAN's search.", "The starting structure is a calculated one from the Materials Project, with 6 atoms in the primitive cell.", "Each ground state has the lowest of a few collinear magnetic orders, which needn't be the real crystal's.", "A method without structure_from relaxed the crystal itself. Its time sums all of its runs on this crystal, with any search of magnetic orders. A method with structure_from starts from that ground state, whose runs its time leaves out, and so does one with relaxed_again_from, which then relaxes the crystal by its own method. Runs on elements and free atoms, which many crystals share, are mostly left out too. Machines differ, so like runs' times can differ severalfold. K-points are counted before symmetry."], "calculated": {"the local density approximation": [{"method": "LDA", "program": "our DFT code", "values": {"magnetic order": "none", "net spin moment": 0.0, "spin moment of Sc": 0.0}, "vCPU_hours": 0.27, "longest_run": "Our DFT code, LDA single point (12 atoms, 192 k-points, spin-polarised, light settings): 43 s on 4 vCPUs (AMD EPYC)"}], "GGAs": [{"method": "AM05", "program": "VASP 6.6.1", "values": {"magnetic order": "none", "net spin moment": 0.0, "spin moment of Sc": 0.0}}, {"method": "BLYP", "program": "our DFT code", "values": {"magnetic order": "none", "net spin moment": 0.0, "spin moment of Sc": 0.0}, "vCPU_hours": 0.18, "longest_run": "Our DFT code, BLYP single point (12 atoms, 144 k-points, spin-polarised, light settings): 18 s on 4 vCPUs (AMD EPYC)"}, {"method": "PBE", "program": "VASP 6.6.1", "values": {"magnetic order": "none", "net spin moment": 0.0, "spin moment of Sc": 0.0}}, {"method": "PBE", "program": "our DFT code", "values": {"magnetic order": "none", "net spin moment": 0.0, "spin moment of Sc": 0.0}, "vCPU_hours": 0.23, "longest_run": "Our DFT code, PBE single point (12 atoms, 192 k-points, spin-polarised, light settings): 37 s on 4 vCPUs (AMD EPYC)"}, {"method": "PBEsol", "program": "our DFT code", "values": {"magnetic order": "none", "net spin moment": 0.0, "spin moment of Sc": 0.0}, "vCPU_hours": 0.18, "longest_run": "Our DFT code, PBEsol single point (12 atoms, 192 k-points, spin-polarised, light settings): 17 s on 4 vCPUs (AMD EPYC)"}, {"method": "PBEsol", "program": "VASP 6.6.1", "values": {"magnetic order": "none", "net spin moment": 0.0, "spin moment of Sc": 0.0}}, {"method": "revPBE", "program": "our DFT code", "values": {"magnetic order": "none", "net spin moment": 0.0, "spin moment of Sc": 0.0}, "vCPU_hours": 0.21, "longest_run": "Our DFT code, revPBE single point (12 atoms, 147 k-points, spin-polarised, light settings): 17 s on 4 vCPUs (AMD EPYC)"}, {"method": "RPBE", "program": "our DFT code", "values": {"magnetic order": "none", "net spin moment": 0.0, "spin moment of Sc": 0.0}, "vCPU_hours": 0.27, "longest_run": "Our DFT code, RPBE single point (12 atoms, 144 k-points, spin-polarised, light settings): 39 s on 4 vCPUs (AMD EPYC)"}], "GGAs with dispersion forces": [{"method": "BEEF-vdW", "program": "VASP 6.6.1", "qualified_as": {"magnetic order": "undecided"}, "values": {"magnetic order": "ferromagnetic", "net spin moment": 0.26, "spin moment of Sc": 0.1}}, {"method": "optB86b-vdW", "program": "VASP 6.6.1", "values": {"magnetic order": "none", "net spin moment": 0.0, "spin moment of Sc": 0.0}}, {"method": "optB88-vdW", "program": "VASP 6.6.1", "values": {"magnetic order": "none", "net spin moment": 0.0, "spin moment of Sc": 0.0}}, {"method": "PBE+D3", "program": "our DFT code", "values": {"magnetic order": "none", "net spin moment": 0.0, "spin moment of Sc": 0.0}, "vCPU_hours": 0.23, "longest_run": "Our DFT code, PBE+D3 single point (12 atoms, 192 k-points, spin-polarised, light settings): 38 s on 4 vCPUs (AMD EPYC)"}, {"method": "rev-vdW-DF2", "program": "VASP 6.6.1", "values": {"magnetic order": "none", "net spin moment": 0.0, "spin moment of Sc": 0.0}}, {"method": "revPBE+D3", "program": "our DFT code", "values": {"magnetic order": "none", "net spin moment": 0.0, "spin moment of Sc": 0.0}, "vCPU_hours": 0.21, "longest_run": "Our DFT code, revPBE+D3 single point (12 atoms, 192 k-points, spin-polarised, light settings): 19 s on 4 vCPUs (AMD EPYC)"}, {"method": "rVV10", "program": "VASP 6.6.1", "values": {"magnetic order": "none", "net spin moment": 0.0, "spin moment of Sc": 0.0}}, {"method": "vdW-DF-cx", "program": "VASP 6.6.1", "values": {"magnetic order": "none", "net spin moment": 0.0, "spin moment of Sc": 0.0}}, {"method": "vdW-DF2", "program": "VASP 6.6.1", "values": {"magnetic order": "none", "net spin moment": 0.0, "spin moment of Sc": 0.0}}, {"method": "vdW-DF3-opt2", "program": "VASP 6.6.1", "values": {"magnetic order": "none", "net spin moment": 0.0, "spin moment of Sc": 0.0}}], "meta-GGAs": [{"method": "LAK", "program": "VASP 6.6.1", "qualified_as": {"magnetic order": "undecided"}, "values": {"magnetic order": "ferromagnetic", "net spin moment": 0.69, "spin moment of Sc": 0.27}}, {"method": "MS2", "program": "VASP 6.6.1", "qualified_as": {"magnetic order": "undecided"}, "notes": ["In our tests on magnetic metals, MS2's runs in VASP on one structure settled in states up to 0.17 eV per atom apart."], "values": {"magnetic order": "ferromagnetic", "net spin moment": 0.35, "spin moment of Sc": 0.14}}, {"method": "revTPSS", "program": "VASP 6.6.1", "values": {"magnetic order": "none", "net spin moment": 0.0, "spin moment of Sc": 0.0}}, {"method": "r²SCAN", "program": "our DFT code", "values": {"magnetic order": "ferromagnetic", "net spin moment": 0.78, "spin moment of Sc": 0.32}, "vCPU_hours": 0.34, "longest_run": "Our DFT code, r²SCAN single point (6 atoms, 294 k-points, spin-polarised, light settings): 45 s on 4 vCPUs (Intel Xeon)"}, {"method": "r²SCAN", "program": "VASP 6.6.1", "values": {"magnetic order": "ferromagnetic", "net spin moment": 0.76, "spin moment of Sc": 0.31}}, {"method": "r²SCAN", "program": "ABINIT 10.8.3", "values": {"magnetic order": "ferromagnetic", "net spin moment": 0.76, "spin moment of Sc": 0.31}}, {"method": "r²SCAN+D3", "program": "our DFT code", "values": {"magnetic order": "ferromagnetic", "net spin moment": 0.77, "spin moment of Sc": 0.31}, "vCPU_hours": 0.54, "longest_run": "Our DFT code, r²SCAN+D3 single point (12 atoms, 192 k-points, spin-polarised, light settings): 47 s on 16 vCPUs (Intel Xeon)"}, {"method": "r²SCAN+D4", "program": "our DFT code", "values": {"magnetic order": "ferromagnetic", "net spin moment": 0.77, "spin moment of Sc": 0.31}, "vCPU_hours": 0.47, "longest_run": "Our DFT code, r²SCAN+D4 single point (12 atoms, 192 k-points, spin-polarised, light settings): 42 s on 16 vCPUs (Intel Xeon)"}, {"method": "r²SCAN+rVV10", "program": "our DFT code", "values": {"magnetic order": "ferromagnetic", "net spin moment": 0.77, "spin moment of Sc": 0.31}, "vCPU_hours": 0.57, "longest_run": "Our DFT code, r²SCAN+rVV10 single point (12 atoms, 192 k-points, spin-polarised, light settings): 35 s on 16 vCPUs (Intel Xeon)"}, {"method": "SCAN", "program": "VASP 6.6.1", "values": {"magnetic order": "ferromagnetic", "net spin moment": 0.83, "spin moment of Sc": 0.33}}], "hybrid functionals": [{"method": "HSE06", "program": "our DFT code", "qualified_as": {"magnetic order": "its energy against the other sort of order wasn't established"}, "values": {"magnetic order": "ferromagnetic", "net spin moment": 0.68, "spin moment of Sc": 0.28}, "vCPU_hours": 2.2, "longest_run": "Our DFT code, HSE06 relaxation (6 atoms, 100 k-points, spin-polarised, 4 steps): 5.5 min on 16 vCPUs (Intel Xeon)"}, {"method": "HSE06", "program": "VASP 6.6.1", "qualified_as": {"magnetic order": "its energy against the other sort of order wasn't established", "net spin moment": "in its own antiferromagnetic order"}, "values": {"magnetic order": "antiferromagnetic", "net spin moment": 0.0, "spin moment of Sc": 0.2}}, {"method": "HSE06+D3", "program": "our DFT code", "qualified_as": {"magnetic order": "its energy against the other sort of order wasn't established"}, "values": {"magnetic order": "ferromagnetic", "net spin moment": 0.59, "spin moment of Sc": 0.25}, "vCPU_hours": 1.4, "longest_run": "Our DFT code, HSE06+D3 relaxation (6 atoms, 100 k-points, spin-polarised, 5 steps): 78 s on 16 vCPUs (AMD EPYC)"}, {"method": "HSEsol", "program": "our DFT code", "qualified_as": {"magnetic order": "its energy against the other sort of order wasn't established"}, "values": {"magnetic order": "ferromagnetic", "net spin moment": 0.59, "spin moment of Sc": 0.25}, "vCPU_hours": 1.4, "longest_run": "Our DFT code, HSEsol relaxation (6 atoms, 100 k-points, spin-polarised, 4 steps): 2.0 min on 16 vCPUs (AMD EPYC)"}, {"method": "PBE0", "program": "our DFT code", "qualified_as": {"magnetic order": "its energy against the other sort of order wasn't established"}, "values": {"magnetic order": "ferromagnetic", "net spin moment": 0.38, "spin moment of Sc": 0.17}, "vCPU_hours": 1.5, "longest_run": "Our DFT code, PBE0 relaxation (6 atoms, 100 k-points, spin-polarised, 4 steps): 84 s on 16 vCPUs (AMD EPYC)"}, {"method": "r²SCAN0", "program": "our DFT code", "qualified_as": {"magnetic order": "its energy against the other sort of order wasn't established"}, "values": {"magnetic order": "ferromagnetic", "net spin moment": 0.78, "spin moment of Sc": 0.33}, "vCPU_hours": 1.3, "longest_run": "Our DFT code, r²SCAN0 relaxation (6 atoms, 100 k-points, spin-polarised, 4 steps): 2.3 min on 16 vCPUs (AMD EPYC)"}, {"method": "r²SCANh", "program": "our DFT code", "qualified_as": {"magnetic order": "its energy against the other sort of order wasn't established"}, "values": {"magnetic order": "ferromagnetic", "net spin moment": 0.77, "spin moment of Sc": 0.33}, "vCPU_hours": 0.92, "longest_run": "Our DFT code, r²SCANh relaxation (6 atoms, 100 k-points, spin-polarised, 4 steps): 66 s on 16 vCPUs (AMD EPYC)"}]}, "without_a_value": [{"methods": ["B3LYP in our DFT code"], "why": "It gave no result. The electrons lost their state as the crystal relaxed in B3LYP."}, {"methods": ["r²SCAN-L in VASP"], "why": "Our set-up doesn't run it."}, {"methods": ["OFR2 in VASP"], "why": "Our set-up doesn't run it."}]}